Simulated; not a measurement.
{"material": "amorphous Fe₅₈Nb₂₀Cr₁₁Sc₁₁", "nominal_atomic_percent": {"Cr": 11.0, "Fe": 58.0, "Nb": 20.0, "Sc": 11.0}, "how_its_cells_were_made": "The learned potential PET-OMat-S 1.0 cooled 4 melts of about 100 atoms (starting temperature 1700 to 1900 K) at 13 to 15 K/ps, with its pressure corrected to DFT's, to 45% of their starting temperature, and then to 300 K in a few ps. VASP, in r²SCAN at one k-point, with collinear spin from a ferromagnetic start, then relaxed each glass's atoms and volume at 0 K. So fast a quench leaves more disorder than a real glass has, and the composition may really crystallise or unmix.", "cell": "Number 4 of 4. One cell's values scatter about the glass's.", "atoms_in_the_cell": {"Cr": 11, "Fe": 59, "Nb": 21, "Sc": 11}, "structure": {"method": "A learned potential's quench, relaxed in r²SCAN by VASP.", "cubic_cell_side_angstrom": 11.386, "positions_angstrom": {"Cr": [[6.09, 5.67, 6.56], [11.15, 9.37, 7.45], [5.11, 8.08, 5.4], [10.14, 2.07, 1.6], [7.69, 7.58, 5.02], [2.51, 3.92, 2.69], [4.02, 9.26, 1.67], [3.74, 5.93, 5.58], [10.45, 8.34, 2.43], [9.83, 4.63, 1.31], [0.52, 3.56, 1.09]], "Fe": [[3.83, 4.22, 7.31], [6.56, 8.34, 7.22], [11.28, 10.59, 9.85], [3.83, 1.75, 3.02], [0.35, 1.53, 5.68], [8.69, 5.06, 5.37], [7.53, 7.6, 11.22], [8.24, 0.74, 2.06], [1.52, 8.81, 2.05], [9.71, 0.02, 6.0], [6.06, 0.07, 2.93], [0.12, 5.71, 10.8], [0.89, 7.3, 8.77], [5.61, 2.77, 7.43], [10.04, 1.06, 3.78], [2.12, 9.42, 9.1], [9.49, 6.11, 3.29], [9.15, 9.35, 0.4], [6.92, 3.3, 5.43], [6.12, 2.54, 2.83], [2.54, 10.98, 2.71], [4.44, 10.48, 4.28], [8.75, 9.24, 6.72], [2.68, 4.65, 0.48], [4.07, 10.05, 10.39], [6.86, 6.74, 9.08], [5.26, 7.97, 10.7], [4.81, 4.6, 2.24], [1.6, 5.45, 4.53], [9.63, 6.82, 0.64], [4.24, 0.26, 1.0], [1.31, 11.24, 7.24], [0.29, 1.25, 11.26], [1.11, 3.23, 10.15], [7.86, 2.75, 0.82], [0.8, 7.59, 3.97], [1.75, 5.46, 6.95], [4.69, 5.67, 11.16], [9.36, 2.48, 5.72], [3.34, 1.62, 7.25], [7.93, 7.72, 2.29], [2.57, 1.99, 0.59], [6.0, 8.82, 3.33], [11.19, 3.88, 6.29], [7.4, 2.44, 9.88], [9.89, 8.4, 4.71], [3.51, 3.11, 9.63], [6.48, 0.91, 0.44], [4.68, 3.99, 4.57], [1.57, 3.01, 7.83], [1.98, 10.53, 0.26], [7.69, 1.07, 4.55], [2.9, 8.83, 4.01], [8.45, 6.7, 7.3], [8.67, 5.42, 10.09], [2.61, 0.37, 5.15], [5.56, 7.2, 1.52], [9.32, 10.78, 8.54], [6.7, 10.24, 5.41]], "Nb": [[6.68, 9.8, 0.98], [0.78, 6.16, 1.86], [8.93, 0.39, 10.81], [4.98, 2.94, 0.43], [8.57, 10.12, 3.53], [10.68, 1.59, 8.28], [2.41, 5.28, 9.41], [11.11, 3.87, 3.79], [10.98, 4.93, 8.53], [2.78, 7.5, 11.3], [10.97, 10.81, 1.57], [6.39, 5.86, 3.82], [9.91, 3.14, 10.47], [5.16, 1.34, 5.27], [2.14, 0.73, 9.52], [3.47, 6.67, 2.9], [1.11, 1.54, 2.97], [5.78, 4.48, 9.27], [0.27, 8.42, 11.22], [2.35, 3.1, 5.28], [8.42, 3.39, 3.33]], "Sc": [[9.51, 7.94, 9.33], [10.82, 6.58, 6.12], [8.32, 3.93, 7.75], [0.4, 10.27, 4.52], [7.51, 0.85, 7.33], [4.22, 7.28, 8.3], [2.08, 8.25, 6.41], [7.17, 5.19, 0.91], [4.25, 10.38, 7.25], [5.11, 1.07, 9.54], [6.89, 9.78, 9.43]]}}, "density": {"method": "The volume that VASP's r²SCAN gave after the learned potential's quench.", "known_error": "Against 31 measured amorphous metals it was 3% high on average, and its root-mean-square error in a change was 9%.", "g_per_cm3": 7.1}}